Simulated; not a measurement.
{"property": "core-level binding energies and their shifts (XPS)", "surface": "amorphous InGaZnO₄ with 6.9 OH per nm²", "species": "SiMe3(NHSiMe3) (hexamethyldisilazane), adsorbed whole. No atom of it is within bonding distance of the surface. It donates 1 hydrogen bond and accepts 1 hydrogen bond.", "structure_from": "r²SCAN+rVV10 in our DFT code relaxed it, after a search with a learned potential. It's the lowest structure found in which the adsorbate stays whole, and its reactions, which may lead lower, weren't searched for. In that functional it lies at -1.34 eV from the clean slab and the free adsorbate.", "series": ["Core levels after adsorption of trimethylsilyl compounds, Me3SiX, on amorphous InGaZnO₄ with 6.9 OH per nm², changing the group X", "Core levels after adsorption of SiMe3(NHSiMe3) on hydroxylated amorphous oxides, changing the oxide"], "slab": "The slab was cut from a glass that the learned potential PET-MAD-S 1.6 quenched from the melt, and that r²SCAN+rVV10 relaxed to zero stress. Its lower part is held, and carries three split water molecules. That potential placed the water, and annealed the slab, and r²SCAN+rVV10 then chose among several forms. Here its cell has 55 O, 12 Zn, 12 In, 12 Ga, 33 H, 2 Si, 6 C and N in all, on 1.16 nm², which makes 0.86 of the added species per nm². This is one patch of 1.2 nm² of one glass, whose sites differ from each other and from other patches'. The clean face is metastable, as a rearranged form of a slab of 105 atoms lies about 0.4 eV lower in r²SCAN+rVV10.", "definition": "A binding energy is the energy that takes one electron out of that atom's core shell, with the other electrons relaxed and the nuclei held, as in the main line of an X-ray photoelectron spectrum (XPS). It counts from the clean face's vacuum level, with the substrate's own lines held where they are on the clean face, as spectra are aligned in practice. A measured spectrum counts from the sample's Fermi level, and so lies several eV lower, so it's the distances between the lines here, the substrate's included, that compare with one. A shift is this line less the other, so that a positive one is a higher binding energy. Its initial-state part is the change in the depth of the shell's Kohn–Sham level without a hole, and its final-state part is the rest, which is negative where the hole is better screened. Satellites, multiplets and vibrations are left out.", "method": "Plane-wave PAW DFT in VASP 6.6.1, in r²SCAN, HSE06 and PBEsol, all on that one structure, with a cutoff of 450 eV, real-space projectors, Gaussian smearing of 0.05 eV, the Γ point, and the Coulomb kernel cut off across the vacuum. The PAW files are O, Zn, In_d, Ga_d, H, Si_GW, C and N_GW. Each energy is the difference of two self-consistent total energies, with and without the hole (ΔSCF). The hole is spherical and has no spin, and the rest of the core is frozen. The runs have no spin. The electron leaves the slab. Our own classical correction turns the thin slab, with a hole in every cell, into a thick solid with one hole. It treats the hole as a charge in a layered dielectric (after Komsa and Pasquarello, Phys. Rev. Lett. 110, 095505, 2013), whose permittivity is the slab's own answer to a field in r²SCAN. With a hole the bands' fillings are held, with few or no empty bands, so VASP's warnings of too few bands and of their order are expected. The energy is minimised until a step gains under 3 meV, or for at most 16 steps (twice, if those still gain over 30), in PBEsol from the ground state's orbitals, and then in each other functional from the last one's. That aims at the state which grows out of the ground state, though where the hole pulls an empty level down, electrons can drift into it. Charges are Bader's, from critic2, and count the hole's own. They're only a rough guide to a shift, since a hole makes its atom's basin swell, and the border between two atoms of one element moves easily. So a species' gain of Bader electrons overstates what the hole draws from the slab, most of all where its atom is bonded to the surface. A bond here is a distance within about 0.4 Å of the sum of two covalent radii.", "scale": "The calculation gives only differences, so each functional is made to match one measured line of each element, which no shift depends on: Si 2p3/2 at 107.1 eV in SiH4 gas (our estimate from the 107.3 eV that Ozaki et al., 2016 give for Si 2p, which we take for the doublet's centre); N 1s at 405.52 eV in NH3 gas (as given by Jana and Herbert, 2023); C 1s at 290.84 eV in CH4 gas (as given by Wang and Chong, 2025); Ga 2p3/2 at 1116.4 eV from the Fermi level in gallium (as given by the X-Ray Data Booklet), with HSE06 made to match r²SCAN on GaMe3 gas instead; In 3d5/2 at 443.9 eV from the Fermi level in indium (as given by the X-Ray Data Booklet), with HSE06 made to match r²SCAN on InMe3 gas instead; O 1s at 539.9 eV in H2O gas (as given by Ozaki et al., 2016); Zn 2p3/2 at 1021.8 eV from the Fermi level in zinc (as given by the X-Ray Data Booklet), with HSE06 made to match r²SCAN on ZnMe2 gas instead. ", "known_errors": "Our lab check was on OH, water and small molecules on oxides, half of them on TiO₂. r²SCAN missed 14 measured shifts between two lines of one element in one sample by 0.30 eV on average, or 11% of their mean size (HSE06 by 0.31 eV and PBEsol by 0.29 eV), and by 1.1 at most, and had the right sign in 14 of the 14 of 0.2 eV or more. It missed 4 distances between lines of unlike elements by 0.34 eV on average, or 0.16% (HSE06 by 0.26 eV and PBEsol by 0.53 eV), and by 0.5 at most. That met our own marks. It had no case like this one, with such a species on this sort of substrate, so these values' errors may be larger. The scale of Ga, In and Zn is set in a metallic crystal, and carries over to other materials less well. On such scales r²SCAN's binding energies of gases were off from measurements by -0.1 to +0.1 eV for Sn, -1.2 to -0.3 eV for Ti, -1.1 to -0.3 eV for Cr, +0.3 to +0.4 eV for Fe and +0.2 to +0.9 eV for Co (at most 0.3%), and no other element was tested. A distance between such a line and another element's has that error too, and shifts between like compounds should be surer. On the molecules by which we chose the PAW files, r²SCAN's shifts differed on average from those of all-electron PySCF, whose whole core relaxes, by 0.18 eV for Si (7%; 6 molecules; 0.11 eV in the final-state part alone), 0.04 eV for N (1%; 8 molecules; 0.02 eV in the final-state part alone), 0.05 eV for C (1%; 10 molecules; 0.03 eV in the final-state part alone), 0.04 eV for Ga (2%; 4 molecules; 0.29 eV in the final-state part alone), 0.04 eV for In (2%; 3 molecules; 0.08 eV in the final-state part alone), 0.03 eV for O (2%; 8 molecules; 0.05 eV in the final-state part alone) and 0.14 eV for Zn (6%; 3 molecules; 0.29 eV in the final-state part alone). In tests on a few insulators and semiconductors, a line moved by 0.03 eV on average and 0.16 at most with the holes twice as far apart, at the same coverage (21 holes, in PBEsol); by 0.03 eV on average and 0.10 at most with a thicker slab (9 holes, in PBEsol); by 0.01 eV on average and 0.08 at most with a finer k-mesh (15 holes, in PBEsol); by 0.03 eV on average and 0.13 at most with a cutoff of 600 eV and exact projectors (9 holes, in r²SCAN). Between our thin slabs of one compound, the distance of the substrate's own lines from each other varies by up to about 0.4 eV (0.7 in SrTiO₃). No shift of a surface species from a free molecule was checked against measurements, and such a one also has the error of the face's vacuum level. The lines are for this coverage, and include the field of the species in the other cells. In three PBEsol tests outside metals, a quarter of the coverage moved a line by 0.14 to 0.37 eV, or 14 to 27% of the species' change to the vacuum level. A line also depends on its structure: bonds 0.02 Å shorter moved one molecule's Hf 4f by 0.22 eV.", "substrate": {"about": "Its own lines are of a hole on one atom near the clean slab's middle, which is only 5 Å under its outermost atoms, moved by their initial-state shifts to the mean of that element's atoms there.", "binding_energy_eV": {"In 3d5/2": {"r²SCAN": 448.97, "HSE06": 449.05, "PBEsol": 448.82}, "Ga 2p3/2": {"r²SCAN": 1121.72, "HSE06": 1121.84, "PBEsol": 1121.49}, "Zn 2p3/2": {"r²SCAN": 1025.85, "HSE06": 1025.97, "PBEsol": 1025.75}, "O 1s": {"r²SCAN": 534.55, "HSE06": 534.54, "PBEsol": 534.64}}, "standard_deviation_of_those_atoms'_levels_in_r²SCAN_eV": {"In": 0.35, "Ga": 0.36, "Zn": 0.21, "O": 0.43}, "electronic_permittivity_in_the_slab's_middle_in_r²SCAN": 4.0, "change_of_the_vacuum_level_from_the_clean_face's_in_r²SCAN_eV": -0.33}, "lines": [{"line": "Si 2p3/2", "atom": "Si1", "which_is": "Si in SiMe3(NHSiMe3) (which has no bond to the surface), bonded to N and 3 C", "atoms_like_it_with_itself": 2, "bond_lengths_ang": {"N": [1.76], "C": [1.87, 1.87, 1.87]}, "height_over_the_clean_face's_outermost_heavy_atom_ang": 1.7, "binding_energy_eV": {"r²SCAN": 105.45, "HSE06": 105.5, "PBEsol": 105.37}, "shifts": [{"from": "free SiMe3(NHSiMe3)'s Si bonded to N and 3 C", "eV": {"r²SCAN": -0.44, "HSE06": -0.41, "PBEsol": -0.51}, "initial-state_part_in_r²SCAN_eV": 0.46, "final-state_part_in_r²SCAN_eV": -0.9}], "in_r²SCAN": {"bader_charge_without_and_with_the_hole_e": [2.85, 2.1], "species'_gain_of_bader_electrons_with_the_hole": 0.09, "range_of_the_like_atoms'_initial-state_shifts_from_this_one_eV": [0.0, 0.09], "correction_for_the_hole's_images_already_included_eV": 3.2}}, {"line": "N 1s", "atom": "N2", "which_is": "N in SiMe3(NHSiMe3) (which has no bond to the surface), bonded to H and 2 Si", "atoms_like_it_with_itself": 1, "bond_lengths_ang": {"H": [1.03], "Si": [1.75, 1.76]}, "hydrogen_bonds": ["accepted from O, 1.76 Å from the H", "donated to O, 1.98 Å from the H"], "height_over_the_clean_face's_outermost_heavy_atom_ang": 0.9, "binding_energy_eV": {"r²SCAN": 402.56, "HSE06": 402.62, "PBEsol": 402.6}, "shifts": [{"from": "free SiMe3(NHSiMe3)'s N bonded to H and 2 Si", "eV": {"r²SCAN": -0.55, "HSE06": -0.5, "PBEsol": -0.59}, "initial-state_part_in_r²SCAN_eV": 0.57, "final-state_part_in_r²SCAN_eV": -1.12}], "in_r²SCAN": {"bader_charge_without_and_with_the_hole_e": [-1.97, -1.56], "species'_gain_of_bader_electrons_with_the_hole": 0.14, "correction_for_the_hole's_images_already_included_eV": 3.12}}, {"line": "C 1s", "atom": "C3", "which_is": "C in SiMe3(NHSiMe3) (which has no bond to the surface), bonded to 3 H and Si", "atoms_like_it_with_itself": 6, "bond_lengths_ang": {"H": [1.09, 1.09, 1.09], "Si": [1.87]}, "height_over_the_clean_face's_outermost_heavy_atom_ang": 3.4, "binding_energy_eV": {"r²SCAN": 289.27, "HSE06": 289.33, "PBEsol": 289.25}, "shifts": [{"from": "free SiMe3(NHSiMe3)'s C bonded to 3 H and Si", "eV": {"r²SCAN": -0.31, "HSE06": -0.27, "PBEsol": -0.39}, "initial-state_part_in_r²SCAN_eV": 0.46, "final-state_part_in_r²SCAN_eV": -0.77}], "in_r²SCAN": {"bader_charge_without_and_with_the_hole_e": [-0.74, -1.4], "species'_gain_of_bader_electrons_with_the_hole": 0.08, "range_of_the_like_atoms'_initial-state_shifts_from_this_one_eV": [-0.23, 0.08], "correction_for_the_hole's_images_already_included_eV": 3.39}}], "agreement_of_the_functionals": {"shifts_whose_sign_they_agree_on": 3, "shifts_whose_sign_they_disagree_on": 0, "their_mean_span": "0.10 eV, or 24% of the shifts' mean size"}, "structure": {"about": "In Å, with z along the outward normal. The atoms with lines are numbered, and the rest of the species and the slab's nearest atoms follow.", "cell_ang": [[10.829, 0.0, 0.0], [0.318, 10.751, 0.0], [0.0, 0.0, 26.0]], "atoms": ["Si1 0.00 0.00 0.00", "N2 1.10 -1.10 -0.81", "C3 2.21 -2.37 1.68", "Si 1.83 -2.55 -0.14", "C 0.67 -4.00 -0.38", "H 0.49 -4.18 -1.45", "H 1.10 -4.90 0.07", "H -0.30 -3.84 0.08", "C 3.42 -2.86 -1.08", "H 3.18 -3.21 -2.09", "H 4.03 -3.62 -0.58", "H 4.02 -1.95 -1.16", "H 1.31 -2.19 2.28", "H 2.90 -1.54 1.86", "H 2.68 -3.28 2.06", "C 0.84 0.98 1.35", "C -0.61 1.21 -1.29", "C -1.38 -1.03 0.74", "H 1.15 0.35 2.19", "H 0.18 1.75 1.74", "H 1.73 1.47 0.96", "H 0.21 1.87 -1.57", "H -0.96 0.70 -2.18", "H -1.43 1.82 -0.90", "H -2.20 -0.38 1.07", "H -1.04 -1.60 1.60", "H -1.79 -1.74 0.01", "H 1.82 -0.52 -1.28", "H 0.09 -1.65 -2.14", "O 3.02 0.99 -1.69", "H 1.86 4.62 -1.66", "H -0.81 3.52 -2.66", "H 2.58 1.85 -1.58", "H -3.65 -0.86 -1.23", "O -8.29 -2.19 -4.25", "H -5.98 -6.00 -1.25", "O -3.17 -0.89 -2.06", "H -2.24 2.15 -4.00", "O -0.38 -1.96 -2.97", "O 2.16 3.80 -2.07", "O -7.50 -5.10 -4.15", "Ga -6.49 -1.80 -4.27", "Zn -5.69 -4.84 -3.50", "O -1.20 3.55 -3.54", "O -2.77 1.46 -4.44", "O -5.18 -3.06 -3.84", "O -5.29 -5.89 -1.90", "O -2.62 -4.44 -2.21", "Ga -3.86 0.20 -3.50", "O -5.78 -0.23 -3.70", "In -2.45 -2.55 -3.14", "O -4.60 1.54 -2.31"]}, "run_times": ["the ground state of a slab in VASP, in PBEsol and then r²SCAN and then HSE06, with its answer to a field (133 atoms): 1,910 s on 16 vCPUs (Intel Xeon).", "a core hole of a slab in VASP, in PBEsol and then r²SCAN and then HSE06, 3 runs (133 atoms): 929 to 1,708 s each on 16 vCPUs (AMD EPYC)."]}